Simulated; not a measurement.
{"formula": "LaAgBiO", "space_group": "P4/nmm", "property": "orbital make-up of the electronic states", "method": {"name": "r²SCAN, with Löwdin's projections of the states", "program": "our DFT code", "known_error": "In our tests on 61 crystals, our DFT code and VASP agreed within 0.05 eV on a centre and 1 point on a share nine times in ten, but another choice of orbitals often changes a share by 10 to 60% of itself, and typically moves a centre by 0.1 eV, or by 0.3 for an early metal's d and 0.7 for a metal's p."}, "notes": ["Our DFT code projects the states on free atoms' orbitals, made orthogonal by Löwdin's method, and our own script averages over energy, so counts and shares are approximate.", "A shell's centre is the mean energy of the middle 80% of its filled states, over all its element's atoms, and its marks are the means around their 10% and 90% points. Its count includes its share of the bonds, so a formally empty shell has one too.", "What a shell has below the lowest energy that is counted, as in the 2s bands of N, O and F, is left out, so its count can be short.", "Energies are from the Fermi level, and states are counted down to −12 eV, or −17 for Bi 6s. A shell may have gaps between its marks, so its centre is a mean and needn't be a level. Weight in a distant band can pull a mark far out, and the centre too.", "Densities of states are of both spins, and are converged to about 5%, except beside narrow peaks and in dips. Those at the Fermi level are averaged over about 0.1 eV, so beside a steep edge they take in its tail.", "The rest of the states lies in shells that aren't named, such as most elements' outer s, or in no orbital, as between the atoms. Most metals' empty p shells aren't projected on, so their neighbours' counts and shares take in part of that weight.", "The d shell of La is wide enough to take in part of the neighbours' states, so its weight in the filled states and at the Fermi level can be too high.", "The f shell of La is empty in the free atom, so its count is mixed in from other states, and its weight in the filled states and at the Fermi level depends much on the projection.", "These states are calculated without spin–orbit coupling, which would split Bi 6p."], "values": {"filled_shells": {"La 5d": {"electrons_per_atom": 1.3, "centre_eV": -4.22, "lower_mark_eV": -6.3, "upper_mark_eV": -1.1}, "La 4f": {"electrons_per_atom": 0.2, "centre_eV": -3.46, "lower_mark_eV": -4.9, "upper_mark_eV": -0.8}, "Ag 4d": {"electrons_per_atom": 9.9, "centre_eV": -4.55, "lower_mark_eV": -5.4, "upper_mark_eV": -3.4}, "Bi 6s": {"electrons_per_atom": 1.8, "centre_eV": -10.88, "lower_mark_eV": -11.2, "upper_mark_eV": -8.0}, "Bi 6p": {"electrons_per_atom": 3.8, "centre_eV": -2.08, "lower_mark_eV": -4.8, "upper_mark_eV": -0.5}, "O 2p": {"electrons_per_atom": 4.7, "centre_eV": -4.43, "lower_mark_eV": -5.1, "upper_mark_eV": -3.5}}, "states_at_the_fermi_level_per_eV_per_atom": 0.24, "mean_states_per_eV_per_atom_in_ranges_from_the_fermi_level": {"−1.5 to 0 eV": 0.46, "−0.3 to 0 eV": 0.25, "0 to 0.3 eV": 0.24, "0 to 1.5 eV": 0.17}, "shares_at_the_fermi_level_percent": {"Bi 6p": 72, "La 5d": 9, "Ag 4d": 6, "La 4f": 3, "Bi 6s": 2, "O 2p": 2, "the rest": 7}, "states_at_the_fermi_level_per_eV_per_atom_of_its_element": {"La 5d": 0.086, "La 4f": 0.028, "Ag 4d": 0.062, "Bi 6s": 0.016, "Bi 6p": 0.69, "O 2p": 0.016}}, "structure": {"origin_choice": 2, "cell": {"a": 4.136, "c": 10.993}, "sites": [["La", "2c", 0.25, 0.25, 0.3914], ["Ag", "2a", 0.75, 0.25, 0], ["Bi", "2c", 0.25, 0.25, 0.8093], ["O", "2b", 0.75, 0.25, 0.5]], "relaxed_in": "r²SCAN", "starting_structure": "a calculated one from the Alexandria database"}, "ground_state": {"method": "r²SCAN", "program": "our DFT code", "energy_above_hull_meV_per_atom": 77, "magnetic_order": "none"}, "notes_on_the_results": {"notes": ["Within 1.5 eV of the Fermi level the density of states, per eV and atom and averaged over about 0.1 eV, is highest (0.80) at −1.25 eV. It stays above half of that from −1.48 to −0.73 eV. Unaveraged, it is under 0.002, as in a gap or a very light band, from about +1.22 to +1.62 eV."]}, "run_times": {"this_property": ["Our DFT code, r²SCAN single point with density of states (8 atoms, 324 k-points, 1,536-point k-mesh for the density of states): 16 s on 16 vCPUs (Intel Xeon)."]}}